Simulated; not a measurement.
{"formula": "CaCuAu4Ga2", "space_group": "R-3m", "property": "plasma frequency and Fermi velocity", "method": {"name": "r²SCAN", "program": "The DFT code and BoltzTraP2 26.3.1", "known_error": "In our tests on 28 metals, its plasma frequencies missed the measured ones by 13% in the median and were mostly too high, most of all in the magnets Fe and FeSn, at 1.7 and 2.6 times the measured."}, "notes": ["BoltzTraP2 interpolated the bands from 438 irreducible k-points. The sums over the Fermi surface are at 300 K, without spin–orbit coupling. The plasma frequency is Drude's, unscreened. All electrons are taken to have one mean free path λ, which isn't calculated. Correlations that make electrons heavier are left out."], "structure": {"cell": {"a": 4.396, "c": 26.577}, "sites": [["Ca", "3a", 0, 0, 0], ["Cu", "3b", 0, 0, 0.5], ["Au", "6c", 0, 0, 0.1373], ["Au", "6c", 0, 0, 0.4014], ["Ga", "6c", 0, 0, 0.2448]], "relaxed_in": "r²SCAN", "starting_structure": "a calculated one from the Alexandria database"}, "values": {"plasma_frequency_eV": 6.19, "rms_fermi_velocity_1e5_m_per_s": 9.01, "resistivity_times_mean_free_path_1e-16_ohm_m2": 12.0, "lowest_plasma_frequency_eV": 4.04, "highest_plasma_frequency_eV": 7.03, "resistivity_times_mean_free_path_along_best_axis_1e-16_ohm_m2": 9.52, "resistivity_times_mean_free_path_along_worst_axis_1e-16_ohm_m2": 24.6}, "ground_state": {"method": "r²SCAN", "program": "dft", "energy_above_hull_meV_per_atom": 94, "magnetic_order": "none"}, "notes_on_the_results": {"notes": ["The plasma frequency is 7.03 eV in the ab plane and 4.04 along c, with a root mean square of 6.19. On their own k-mesh, these sums have 0.34 states per eV and atom at the Fermi level.", "The resistivity times λ is 9.52 × 10⁻¹⁶ Ω m² in the ab plane and 24.6 along c, with a harmonic mean of 12.0."]}, "run_times": {"this_property": ["r²SCAN single point with band energies (8 atoms, 392 k-points, bands at 66 k-points): 18 s on 4 vCPUs (AMD EPYC).", "r²SCAN single point with band energies, 4 runs (8 atoms, 392 k-points): from 13 s (bands at 144 k-points) to 19 s (bands at 320 k-points) on 16 vCPUs (AMD EPYC), summing to 59 s.", "BoltzTraP2, band interpolation and Boltzmann transport, 3 runs (8 atoms, 6 bands): from 11 s (66 irreducible k-points) to 13 s (438 irreducible k-points) on 4 vCPUs (AMD EPYC), summing to 35 s.", "Together these used 19 vCPU-minutes."]}}